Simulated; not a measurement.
{"formula": "Sr2YTaO6", "space_group": "Fm-3m", "property": "effective masses", "method": {"name": "r²SCAN without spin–orbit coupling or phonons, as the bare bands' conductivity masses, averaged over each edge's carriers at 300 K", "program": "The DFT code and BoltzTraP2 26.3.1", "known_error": "In our tests against HSE06 with spin–orbit coupling, r²SCAN's mean masses were 8% off for the electrons of 12 semiconductors and 13% off for the holes of nine, which were mostly too light."}, "notes": ["The distance to the next band is the least at one k-point, among the states within 0.1 eV of the edge.", "Spin–orbit coupling on its heavy atoms can change the masses markedly.", "The remaining notes are on the crystal's structure and ground state.", "In a wide-gap oxide of Ti, V, Nb, Ta, Mo or W, the gap in r²SCAN is typically 0 to 15% below the measured edge of absorption, by our tests."], "structure": {"cell": {"a": 8.344}, "sites": [["Sr", "8c", 0.25, 0.25, 0.25], ["Y", "4a", 0, 0, 0], ["Ta", "4b", 0.5, 0.5, 0.5], ["O", "24e", 0.2631, 0, 0]], "relaxed_in": "r²SCAN", "starting_structure": "a guess, made by putting other elements into another crystal's structure, and relaxing or resizing it with learned potentials"}, "values": {"electron_mass_mₑ": 0.64, "electron_density_of_states_mass_mₑ": 2.0, "effective_density_of_conduction_states_at_300_K_per_cm3": 7.1e+19, "conduction_bottom_at": "Γ", "distance_to_the_next_conduction_band_eV": 0.0, "hole_mass_mₑ": 2.1, "hole_density_of_states_mass_mₑ": 6.2, "effective_density_of_valence_states_at_300_K_per_cm3": 3.9e+20, "valence_top_at": "Γ", "distance_to_the_next_valence_band_eV": 0.0}, "ground_state": {"method": "r²SCAN", "program": "dft", "energy_above_hull_meV_per_atom": 67, "magnetic_order": "none"}, "notes_on_the_results": {"notes": ["Three bands meet at the conduction bottom, to within 5 meV.", "Three bands meet at the valence top, to within 5 meV.", "The remaining notes are on the crystal's structure and ground state.", "The crystal lies 67 meV per atom above another structure of this formula, a measured one (COD 2100266) in space group P2_1/c."]}, "run_times": {"this_property": ["r²SCAN single point with band energies, 4 runs (10 atoms, 4×4×4 k-mesh): from 5 s (bands at 20 k-points) to 10 s (bands at 104 k-points) on 4 vCPUs (AMD EPYC), summing to 33 s.", "r²SCAN single point with band energies, 2 runs (10 atoms, 4×4×4 k-mesh, bands at 320 k-points): 7 s each on 16 vCPUs (Intel Xeon).", "BoltzTraP2, band interpolation and Boltzmann transport (10 atoms, 9 bands, 342 irreducible k-points): 20 s on 4 vCPUs (AMD EPYC).", "Together these used 7.3 vCPU-minutes."]}}